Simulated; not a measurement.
{"formula": "La2CoGa6", "space_group": "Fm-3m", "property": "surface energy and work function", "of": {"face": "(1 0 0)", "terminations": ["half a plane of Ga, with 2 La at 0.27 Å beneath it as cut", "half a plane of Ga, with CoGa4 at 1.95 Å beneath it as cut"]}, "method": {"name": "r²SCAN on a slab", "program": "dft"}, "notes": ["The cut leaves half of one plane on each side, and a face that ends in a whole plane can have very different values.", "The cut breaks 25.3 La–Ga (3.15 Å), 5.1 Ga–Ga (2.76 Å) and 3.8 Co–Ga (2.49 Å) bonds per nm², for the two new faces together.", "The slab's two sides differ, so its energy and stress are their means, and any pair of numbers is in the order of the terminations.", "The slab is bare and stoichiometric. A learned potential (PET-OMat) chose its cut and starting positions, from which r²SCAN relaxed it, with its middle held.", "The remaining notes are on the crystal's structure and ground state.", "r²SCAN puts the magnetic metals Cr, Fe and Co too low in energy beside many of their compounds, so one that has been made can seem unstable, most of all where that element is among its competing phases."], "caution": "Some of these results are doubtful; see the notes after them.", "values": {"mean_surface_energy_J_per_m2": null, "work_function_eV": null}, "structure": {"cell": {"a": 8.884}, "sites": [["La", "8c", 0.25, 0.25, 0.25], ["Co", "4a", 0, 0, 0], ["Ga", "24e", 0.2802, 0, 0]], "relaxed_in": "r²SCAN", "starting_structure": "a calculated one from the Alexandria database", "slab": {"atoms": 72, "thickness_A": 17.8, "surface_cell": {"a": 6.28, "b": 12.56, "gamma": 90.0}}}, "ground_state": {"method": "r²SCAN", "program": "dft", "energy_above_hull_meV_per_atom": 69, "magnetic_order": "antiferromagnetic", "kind_of_order_is_decided_in_this_method": false}, "notes_on_the_results": {"notes": ["The slab, or the cell that it's set against, may not have kept the crystal's state of spins and orbitals. More than 3.5 Å below the face, neighbouring atoms move 0.5 Å against each other as the slab relaxes, so it may no longer be a piece of this crystal. So its figures are unreliable, and none is given as a value.", "The remaining notes are on the crystal's structure and ground state.", "The magnetic order is undecided, since the lowest states are too close to rank with confidence. Only some starts reach its moments, and DFT often gives such a metal moments that the real one lacks, so this one's may not be real."], "on_the_method": {"known_error": "None applies, since it gives no value."}}, "run_times": {"this_property": ["The learned potential PET-OMat, first guess at the structure, which DFT may not use (18 atoms): 8 s on 4 vCPUs (AMD EPYC).", "The learned potential PET-OMat, screening and relaxations of candidate slabs, 4 runs (at most 96 atoms): from 45 s (1 face) to 97 s (6 faces) on 16 vCPUs, summing to 4.3 min.", "r²SCAN relaxation in a fixed cell, 4 runs (spin-polarised, cell with vacuum): from 80 s (36 atoms, 24 k-points, 5 steps) to 13 min (72 atoms, 18 k-points, 9 steps) on 16 vCPUs (AMD EPYC), summing to 19 min.", "r²SCAN single point, 8 runs (spin-polarised): from 36 s (18 atoms, 648 k-points) to 8.8 min (72 atoms, 45 k-points, cell with vacuum) on 16 vCPUs, summing to 19 min.", "Together these used 11 vCPU-hours.", "These runs were for 4 cuts of its faces together."]}}